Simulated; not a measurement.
{"formula": "NaLi3(NH2)4", "space_group": "I-4", "property": "band gap under pressure", "method": {"name": "r²SCAN, from cells of slightly less and more volume with the shape and atoms relaxed, at 0 K", "program": "dft", "known_error": "In our tests of r²SCAN on nine mostly stiff crystals without moments, the gap's dE/d ln V was on average 1.0 eV from the measured one and its dE/dP 7 meV per GPa, though a soft crystal's error per GPa can be many times that."}, "notes": ["The remaining notes are on the crystal's structure and ground state.", "The gap in r²SCAN is typically 20 to 30% too narrow, by our tests."], "structure": {"cell": {"a": 4.993, "c": 11.474}, "sites": [["Na", "2a", 0, 0, 0], ["Li", "2c", 0, 0.5, 0.25], ["Li", "4e", 0, 0, 0.2386], ["N", "8g", 0.2322, 0.2584, 0.3519], ["H", "8g", 0.0771, 0.6767, 0.6383], ["H", "8g", 0.0958, 0.2566, 0.4184]], "relaxed_in": "r²SCAN", "starting_structure": "a calculated one from the Materials Project"}, "values": {"gap_slope_with_pressure_meV_per_GPa": 115, "gap_slope_with_log_volume_eV": -2.6, "least_direct_gap_slope_with_log_volume_eV": -2.79, "hydrostatic_bulk_modulus_GPa": 22.6}, "ground_state": {"method": "r²SCAN", "program": "dft", "energy_above_hull_meV_per_atom": 0, "band_gap_eV": 3.21, "magnetic_order": "none"}, "notes_on_the_results": {"notes": ["With 2% less and more volume (steps of 0.02 in ln V), and the shape and atoms relaxed, the pressure changes by +0.47 and −0.43 GPa, which is a bulk modulus of 22.6 GPa. Each 1% of volume changes a by 0.33% and c by 0.34%.", "The r²SCAN gap changes by +53 meV when squeezed and by −51 meV when stretched, so dE/d ln V is −2.60 eV and dE/dP is 115.1 meV per GPa.", "The least direct gap changes by +56 meV when squeezed and by −55 meV when stretched, so its dE/d ln V is −2.79 eV and its dE/dP is 123.5 meV per GPa."]}, "run_times": {"this_property": ["r²SCAN relaxation in a fixed cell, 5 runs (16 atoms, 256 k-points): from 7 s (3 steps) to 15 s (5 steps) on 16 vCPUs (AMD EPYC), summing to 51 s.", "r²SCAN single point with band energies, 3 runs (16 atoms, 75 k-points, bands at 24 k-points): 8 to 9 s each on 4 vCPUs (AMD EPYC), summing to 26 s.", "Together these used 15 vCPU-minutes."]}}